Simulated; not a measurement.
{"formula": "GeP3", "space_group": "R-3m", "property": "Seebeck coefficient against doping and temperature", "of": {"carriers": "electrons"}, "method": {"name": "Boltzmann equation at a constant relaxation time, on HSE06's bands with spin–orbit coupling, as our own script fitted them to its levels and r²SCAN's", "program": "The DFT code and BoltzTraP2 26.3.1", "known_error": "In our tests on five undoped semimetals at 300 K, it had the wrong sign in two, and missed the measured coefficients by 8 to 79 μV/K, while it gave another, Fe₂VAl, a false gap of about 1 eV. In later tests with the DFT code on ScAs and WSi₂, whose bands overlap by over 1 eV, it had the right signs, and missed their small coefficients by up to 7 μV/K. Our only test on a doped crystal whose bands overlap by over 0.1 eV in r²SCAN was Cu₃SbSe₄, which is really a semiconductor, and there it missed measured coefficients by up to 370 μV/K."}, "notes": ["Each mass is that of one parabolic band with as many electrons and the same conductivity or Seebeck coefficient. Those are of the electrons alone, and count the undoped crystal's own among them. The Seebeck mass is null where no such band was found.", "The values without an axis are for grains of all orientations side by side.", "While one sign of carrier conducts, the coefficient depends on how the relaxation time changes with energy, and not on its length. The second set of values has scattering in proportion to the density of states, which in doped crystals missed measurements by more, nearly always falling short, and sometimes had the wrong sign. Among undoped semimetals it had the measured sign in CoSi, NbP, NbAs, TaAs and ScAs, but on r²SCAN's bands not in Fe₂VAl.", "Doping only moves the Fermi level in the static crystal's bands, which is crude at 10²¹ per cm³. Phonon drag and polarons are left out, and whether the crystal can be so doped or so heated isn't calculated."], "caution": "Some of these results are doubtful; see the notes after them.", "values": {"net_doping_per_cm3": [1e+18, 1e+19, 1e+20, 1e+21], "seebeck_coefficient_microvolt_per_K": {"300 K": [2, 2, 3, 3], "600 K": [5, 5, 5, 7], "900 K": [8, 8, 8, 10]}, "seebeck_coefficient_with_scattering_by_density_of_states_microvolt_per_K": {"300 K": [5, 5, 5, 7], "600 K": [9, 10, 10, 12], "900 K": [12, 12, 12, 14]}, "seebeck_coefficient_by_axis_microvolt_per_K": {"a": {"300 K": [3, 3, 3, 4], "600 K": [7, 7, 7, 8], "900 K": [10, 10, 10, 12]}, "c": {"300 K": [1, 1, 1, 2], "600 K": [3, 3, 3, 5], "900 K": [5, 5, 5, 7]}}, "conductivity_over_relaxation_time_1e18_per_ohm_m_s": {"300 K": [420, 420, 420, 400], "600 K": [420, 420, 410, 400], "900 K": [410, 410, 410, 400]}, "conductivity_over_relaxation_time_by_axis_1e18_per_ohm_m_s": {"a": {"300 K": [330, 330, 330, 320], "600 K": [330, 330, 330, 310], "900 K": [330, 330, 330, 310]}, "c": {"300 K": [590, 590, 590, 570], "600 K": [580, 580, 580, 570], "900 K": [580, 580, 580, 570]}}, "undoped_seebeck_coefficient_microvolt_per_K": {"300 K": 2, "600 K": 5, "900 K": 8}, "undoped_seebeck_coefficient_with_scattering_by_density_of_states_microvolt_per_K": {"300 K": 5, "600 K": 9, "900 K": 12}, "undoped_seebeck_coefficient_by_axis_microvolt_per_K": {"a": {"300 K": 3, "600 K": 7, "900 K": 10}, "c": {"300 K": 1, "600 K": 3, "900 K": 5}}, "undoped_conductivity_over_relaxation_time_1e18_per_ohm_m_s": {"300 K": 420, "600 K": 420, "900 K": 410}, "undoped_conductivity_over_relaxation_time_by_axis_1e18_per_ohm_m_s": {"a": {"300 K": 330, "600 K": 330, "900 K": 330}, "c": {"300 K": 590, "600 K": 580, "900 K": 580}}, "undoped_carriers_of_each_sign_per_cm3": {"300 K": 3.4e+21, "600 K": 3.4e+21, "900 K": 3.4e+21}, "fermi_level_above_the_conduction_band_bottom_eV": {"300 K": [1.96, 1.97, 1.97, 2.06], "600 K": [1.96, 1.96, 1.97, 2.06], "900 K": [1.96, 1.96, 1.97, 2.06]}, "conductivity_mass_in_electron_masses": {"300 K": [0.4, 0.4, 0.41, 0.43], "600 K": [0.4, 0.4, 0.41, 0.43], "900 K": [0.41, 0.41, 0.41, 0.43]}, "seebeck_mass_in_electron_masses": {"300 K": [null, null, null, null], "600 K": [0.25, 0.25, 0.25, 0.25], "900 K": [0.25, 0.25, 0.25, 0.24]}, "overlap_of_these_bands_eV": 3.05}, "structure": {"cell": {"a": 7.065, "c": 10.093}, "sites": [["Ge", "6c", 0, 0, 0.2362], ["P", "18h", 0.1589, 0.8411, 0.5526]], "relaxed_in": "r²SCAN", "starting_structure": "a measured one from the Crystallography Open Database"}, "ground_state": {"method": "r²SCAN", "program": "dft", "energy_above_hull_meV_per_atom": 40, "magnetic_order": "none"}, "notes_on_the_results": {"notes": ["The bands are r²SCAN's, corrected by a fit to HSE06's own levels at 53 k-points. Near the edges the fit misses a point that is left out of it by about 7 meV, on average.", "The bands have an overlap of 3.05 eV, against an overlap of 2.69 eV in r²SCAN with spin–orbit coupling. A narrow gap or an overlap can change much with the method, and these results with it.", "Within 0.3 eV of their bottom, the conduction bands have minima at Γ (one valley).", "BoltzTraP2 interpolated the bands from 832 k-points that symmetry leaves distinct, and misses further points in and around the overlap by about 9 meV.", "If the real crystal has a gap, even HSE06 may leave it too narrow or closed, since the structure was relaxed without one, which can move the bonds that set it.", "The undoped crystal's own electrons and holes change the coefficient by 10 μV/K or more up to 10²¹ per cm³ at 300 K, up to 10²¹ at 600 K and up to 10²¹ at 900 K, and the second set's often at heavier doping and lower temperature too. Those values, of which some even have their sign reversed, hang on the overlap, and on giving electrons and holes the same relaxation time.", "The undoped values hang on the overlap, and the coefficient above all on the assumption that electrons and holes have the same relaxation time.", "No doping that was calculated gives the coefficient the carriers' own sign, so they have no power factor."]}, "run_times": {"this_property": ["r²SCAN+SOC single point with band energies, 9 runs (8 atoms, 400 k-points): from 9 s (bands at 12 k-points) to 33 s (bands at 138 k-points) on 16 vCPUs (AMD EPYC), summing to 2.8 min.", "Gaussian-process model of a hybrid's correction to the bands, 3 runs: 2 to 3 s each on 4 vCPUs (AMD EPYC), summing to 7 s.", "HSE06+SOC single point with band energies, 2 runs (8 atoms, 50 k-points, light settings): 6.6 min (bands at 19 k-points) and 7.2 min (bands at 24 k-points) on 16 vCPUs (AMD EPYC).", "BoltzTraP2, band interpolation and Boltzmann transport (8 atoms, 16 bands, 832 irreducible k-points): 60 s on 4 vCPUs (AMD EPYC).", "BoltzTraP2, band interpolation and search for valleys (8 atoms, 16 bands, 832 irreducible k-points): 44 s on 4 vCPUs (AMD EPYC).", "Together these used 4.6 vCPU-hours."]}}